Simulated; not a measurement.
{"formula": "Ca2AlTaO6", "space_group": "P2_1/c", "property": "the electronic and static permittivities, Born charges and optical vibrations at Γ", "method": {"name": "the dielectric response, starting from the crystal as relaxed in r²SCAN", "program": "our DFT code", "run_in": "r²SCAN", "as_run": ["Our DFT code calculated the response to a field and the vibrations at Γ by perturbation theory in r²SCAN, for the relaxed crystal."], "by_quantity": ["birefringence: r²SCAN, of the electrons alone, at long wavelengths; in size", "refractive index: r²SCAN, of the electrons alone, at long wavelengths"], "in_general": "Perturbation theory gives the electronic permittivity and, except in most magnets, the Born charges. Where it can't take the ground state's functional, another stands in. Harmonic vibrations give the ions' part. Against measurements, r²SCAN's electronic permittivity was typically 5% off (HSE06's 2%), at worst 31% high or 66% low, and the top frequency 3%. Across 120 crystals, r²SCAN's static permittivity was typically 4% off below 20, and 21% above. Our DFT code gives the electrons' response and force constants. A repeat uses VASP. Our own scripts take slopes where runs give only forces or Berry phases, impose symmetry and sum rules, find the modes, and apply Gonze and Lee's formulas."}, "notes": ["Our DFT code calculated the response to a field and the vibrations at Γ by perturbation theory in r²SCAN, for the relaxed crystal."], "values": {"electronic_permittivity": 4.0, "static_permittivity": 21.2, "refractive_index": 2.0, "birefringence": 0.014, "lowest_optical_vibration_at_Γ_in_cm⁻¹": 106, "highest_vibration_at_Γ_without_the_longitudinal_shift_in_cm⁻¹": 851, "highest_vibration_at_Γ_with_the_longitudinal_shift_in_cm⁻¹": 851}, "structure": {"cell": {"a": 5.361, "b": 5.423, "c": 9.299, "beta": 125.07}, "sites": [["Ca", "4e", 0.2415, 0.0359, 0.749], ["Al", "2a", 0, 0, 0], ["Ta", "2d", 0.5, 0, 0.5], ["O", "4e", 0.1705, 0.2173, 0.4627], ["O", "4e", 0.2449, 0.709, 0.4621], ["O", "4e", 0.3172, 0.0163, 0.2452]], "relaxed_in": "r²SCAN", "starting_structure": "a calculated one from the Open Quantum Materials Database"}, "notes_on_the_results": {"notes": ["Electronic permittivity ε∞, with the ions held: 3.99 along b, and from 3.97 to 4.03 in the plane of a and c, with a mean of 4.00. Well below the gap and above the vibrations, the mean gives a refractive index of 2.000, and the birefringence is 0.014.", "Born charges in e, as means over directions: Ca +2.46, Al +3.81, Ta +6.05, O1 −2.45 (principal values −3.66, −1.86 and −1.84), O2 −2.47 (principal values −3.74, −1.85 and −1.81), O3 −2.46 (principal values −3.69, −1.93 and −1.76).", "Static permittivity, with the ions free and the cell held: 21.6 along b, and from 20.2 to 21.9 in the plane of a and c, with a mean of 21.2. Of the 17.2 that the ions add to the mean, 2.75 comes from the vibration at 273 cm⁻¹ (kinetic energy 62% O and 32% Ta), 2.47 from that at 272 cm⁻¹ (61% O and 30% Ta) and 2.23 from that at 281 cm⁻¹ (70% O and 22% Ta). The lowest vibration that adds 0.1 or more is at 110 cm⁻¹ (69% Ta and 23% Ca), and adds 0.11. The polar vibrations' mean frequency, weighted by what each adds and taken over inverse squares, is 248 cm⁻¹.", "Optical vibrations at Γ, without the longitudinal shift, run from 106 to 851 cm⁻¹, and number 57. The lowest one's kinetic energy is 69% Ta, 19% Ca and 10% O, and the highest one's 100% O. With the field that a long polar wave brings, the polar vibrations reach 793 cm⁻¹ at most, so the highest frequency is still the 851 of one that isn't polar."]}, "run_times": {"this_calculation": ["Our DFT code, r²SCAN DFPT Γ-point phonons, permittivity and Born charges with their ground state (20 atoms, 36 k-points, further k-points of its own for the field's response): 32 s on 16 vCPUs (AMD EPYC)."]}}